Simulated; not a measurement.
{"formula": "CaMn2I6", "space_group": "P-31m", "property": "magnetocrystalline anisotropy and orbital moments", "method": {"name": "r²SCAN with spin–orbit coupling, in the projected form, by second variation", "program": "dft", "known_error": "On insulators with first-row d³ or high-spin d⁵ ions in our tests, it missed the measured anisotropy by up to 0.35 meV per magnetic atom. On eight of those in the DFT code, second variation missed by up to 0.13 meV, which was half of that crystal's measured value, and gave the wrong sign for one with a tiny anisotropy. r²SCAN has no unique form for spins that can tilt. On 60 random magnets with small cells, in the DFT code but with older PAW data and coarser k-meshes, the spin–orbit part in its multicollinear form, which we trust less, differed from the projected form's by a median of 21%, and had the other sign for 6. In the projected form, second variation came within 10% of self-consistent runs for 56 of the 58 of those that had both."}, "notes": ["The anisotropy is for 0 K, and includes the dipolar energy. We haven't tested the orbital moments against measurements.", "The remaining notes are on the crystal's structure and ground state.", "In our tests on five chlorides and bromides, the gap in r²SCAN with a U was up to 1.5 eV too narrow.", "With spin–orbit coupling a gap in r²SCAN+U+rVV10 is usually too narrow, so it needn't be nearer the real one than the gap without.", "r²SCAN+U+rVV10 can choose the wrong magnetic order, or give one to a crystal that really has none."], "caution": "Some of these results are doubtful; see the notes after them.", "values": {"anisotropy_constant_MJ_per_m3": -0.08, "anisotropy_energy_meV_per_magnetic_atom": -0.082, "easy_plane_at_right_angles_to": "c", "direction_is_clear_of_the_known_error": false, "orbital_moments_μB": {"spins along c": {"Mn": 0.026, "I": 0.003}, "spins along [1 −1 0]": {"Mn": 0.026, "I": 0.004}}}, "structure": {"cell": {"a": 7.362, "c": 6.933}, "sites": [["Ca", "1a", 0, 0, 0], ["Mn", "2c", "1/3", "2/3", 0], ["I", "6k", 0.3513, 0, 0.2456]], "relaxed_in": "r²SCAN+U+rVV10 (U = 1.7 eV on Mn)", "starting_structure": "a guess, made by putting other elements into another crystal's structure, and relaxing or resizing it with learned potentials"}, "ground_state": {"method": "r²SCAN+U+rVV10", "program": "dft", "energy_above_hull_meV_per_atom": 11, "magnetic_order": "antiferromagnetic"}, "notes_on_the_results": {"notes": ["In the calculated order, spins are parallel out to 4.25 Å, and opposed in all of the Mn–Mn pairs at 6.93 Å and in none at 7.36 Å. The real crystal's pattern can be another.", "Spin–orbit coupling is added to the collinear state by second variation. In r²SCAN the spin moments within atomic spheres are Mn ±4.58, I ±0.05 μB. This calculation leaves out the U, so its moments and gap differ from the ground state's. Without spin–orbit coupling, and on a rough k-mesh, the gap is about 2.7 eV.", "The spins come out lying in the plane at right angles to c. Along c they cost 0.082 meV per magnetic atom more, so K = −0.080 MJ/m³, to within about 0.003 from the k-points and their smearing. In our tests on insulators semilocal functionals have missed by as much as this K, so which direction is easiest is in some doubt.", "In meV per magnetic atom, the energy along [1 −1 0] less that along c is made of +0.000 from spin–orbit coupling in second variation and −0.082 from the dipolar fields between the atoms (without a sample's shape). Half the change in each element's spin–orbit energy is Ca +0.000, Mn +0.023, I −0.026. That splits what two elements cause together equally between them, and would add up to the first part if second order were exact.", "Orbital moments are means over a site's atoms, projected on orthogonalised (Löwdin) atomic orbitals, in second variation, and positive where parallel to the atom's spin.", "The elements' parts nearly cancel, so second variation may be far off a self-consistent result.", "The dipolar part is summed over the spin density of the run without spin–orbit coupling. It leaves out each atom's field on itself, taking an atom to be all the points that lie nearest to it. With touching spheres as the atoms, it would be −0.081 meV per magnetic atom, in place of −0.082.", "In its projected form, r²SCAN sees the spin density only along the direction that is being tested, so a tilt of the spins away from that direction has no exchange field.", "By the DFT code's own check, second variation's spin–orbit part may be off even in sign, through terms of higher order in the coupling or too coarse a k-mesh.", "The finest k-mesh has 144 points, with a smearing of 0.05 eV. The directions are compared by their free energies at that smearing. The PAW data and the cutoff, of 528 eV, are the defaults of the DFT code.", "The remaining notes are on the crystal's structure and ground state.", "The ground state's band edges weren't searched for again with spin–orbit coupling, so its gap with that may be too wide."]}, "run_times": {"this_property": ["r²SCAN single point (18 atoms, 18 k-points, spin-polarised): 12 s on 8 vCPUs (Intel Xeon).", "NumPy and SciPy, dipolar sum over the spin density: 14 s on 8 vCPUs (Intel Xeon).", "r²SCAN single point with force-theorem magnetic anisotropy, continued from the converged state, 2 runs (18 atoms, 18 k-points, spin-polarised): 50 s and 2.0 min (144-point k-mesh for the non-self-consistent bands) on 8 vCPUs (Intel Xeon).", "Together these used 26 vCPU-minutes."]}}